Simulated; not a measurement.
{"material": "HfS₃ on MoSTe", "family": "stacked monolayers of unlike semiconductors", "design": {"first": "MoSTe", "second": "HfS3"}, "what": "The band offsets of one monolayer on another. The barrier for an electron is the second sheet's conduction edge less the first's, and for a hole the first's valence edge less the second's. Where a sheet's two faces are of different elements, the one named last faces the other sheet. A polar sheet's free structure may be given either way up. No sheet's stability was tested. Structures are Cartesian, in Å.", "method": "Each free sheet is relaxed in r²SCAN+rVV10 within its structure type, after a rough relaxation in PBEsol. Its band edges against the vacuum are HSE06's, with r²SCAN's shift by spin–orbit coupling. A slightly strained common cell, relaxed in r²SCAN+rVV10, adds the dipole that joining makes. It stands for a twisted or incommensurate stack, on which the spacing and binding depend. The sheets' mixing of states and screening of each other are left out, as are excitons, and an alloy is one ordered cell. All is in VASP, without spin polarisation.", "check_against_measurements": {"summary": "No barrier for electrons was scored against a measurement in this family. Five between dichalcogenides of Mo, W or Pt were missed by 0.07 eV on average (Baranowski 2017, Li 2021, Catanzaro 2023, Zhao 2024, Zhang 2025). The one that was found for another sheet, from MoS₂ into BN, is converted from two measurements for holes that disagree (Xing 2020, Huberich 2026), and the calculation is 1.3 eV under their mean. The barrier for holes failed its check, mostly through doubtful measurements that it missed by up to 2.8 eV, as from WSe₂ into SnS₂ (Zribi 2019). It was 0.4 to 0.5 eV too small into BN from three dichalcogenides (Ulstrup 2019, Sushko 2020, Magorrian 2022), and 0.4 too large from MoSe₂ into PbI₂ (Xiao 2020). From WS₂ into GaS it is 0.97 eV, against 0.58 for stoichiometric GaS and 0.92 for a sulphur-poor film (Lu 2021). The least change below is a guess from those misses. No binding energy was checked.", "properties": {"barrier for electrons": {"bar": "unchecked", "least_change_taken_as_resolved": "0.6 eV"}}, "failed": {"barrier for holes": "an error in a change of 1.12 eV, against a bar of 0.35 and 1.07 for predicting no change, mostly through three doubtful measurements among nine"}}, "caution": "Some of these results are doubtful; see the notes after them.", "first": {"name": "MoSTe", "formula": "MoTeS", "structure_type": "trigonal prisms, like MoS₂", "edges_against_the_facing_vacuum_eV": {"r2SCAN": {"valence": -4.525, "conduction": -3.407}, "HSE06": {"valence": -4.752, "conduction": -3.243}, "HSE06_with_spin_orbit_shift": {"valence": -4.738, "conduction": -3.248}}, "edges_in_this_cell's_zone": ["0.06 Å⁻¹ from Γ", "K"], "gap_eV": 1.49, "least_direct_gap_eV": 1.747, "vacuum_rise_from_far_to_facing_side_eV": -1.564, "before_relaxing": {"symbols": ["S", "Mo", "Te"], "cell": [[3.1571, 0.0, 0.0], [-1.57855, 2.734129, 0.0], [0.0, 0.0, 17.622371]], "positions": [[-0.0, 1.822753, 7.0], [0.0, 0.0, 8.576602], [-0.0, 1.822753, 10.622371]]}, "relaxed": {"symbols": ["S", "Mo", "Te"], "cell": [[3.353592, 0.0, 0.0], [-1.676796, 2.904296, 0.0], [0.0, 0.0, 17.358721]], "positions": [[-0.0, 1.936197, 7.0], [-0.0, 0.0, 8.468787], [-0.0, 1.936197, 10.358721]]}}, "second": {"name": "HfS3", "formula": "HfS3", "structure_type": "chains of trigonal prisms, like ZrSe₃", "edges_against_the_facing_vacuum_eV": {"r2SCAN": {"valence": -6.212, "conduction": -4.74}, "HSE06": {"valence": -6.55, "conduction": -4.603}, "HSE06_with_spin_orbit_shift": {"valence": -6.542, "conduction": -4.604}}, "edges_in_this_cell's_zone": ["0.25 Å⁻¹ from Γ", "Γ"], "gap_eV": 1.937, "least_direct_gap_eV": 1.941, "vacuum_rise_from_far_to_facing_side_eV": 0.0, "before_relaxing": {"symbols": ["Hf", "Hf", "S", "S", "S", "S", "S", "S"], "cell": [[3.627681, 0.0, 0.0], [0.0, 5.182528, 0.0], [0.0, 0.0, 19.890601]], "positions": [[2.720761, 0.718521, 11.319666], [0.90692, 3.279243, 8.570935], [0.90692, 4.841576, 12.849191], [0.90692, 0.702165, 9.474437], [2.720761, 3.295599, 10.416165], [0.90692, 1.742153, 12.890601], [2.720761, 2.255611, 7.0], [2.720761, 4.338716, 7.041411]]}, "relaxed": {"symbols": ["Hf", "Hf", "S", "S", "S", "S", "S", "S"], "cell": [[3.589597, 0.0, 0.0], [0.0, 5.108571, 0.0], [0.0, 0.0, 19.871308]], "positions": [[2.692198, 0.693097, 11.312253], [0.897399, 3.247617, 8.559054], [0.897399, 4.76112, 12.862485], [0.897399, 0.693672, 9.459936], [2.692198, 3.247043, 10.411372], [0.897399, 1.72512, 12.871308], [2.692198, 2.215595, 7.0], [2.692198, 4.288166, 7.008822]]}}, "alignment": "type II, with electrons in HfS₃ and holes in MoSTe, 0.42 eV apart", "barriers_from_first_into_second_eV": {"electron": -1.072, "hole": 1.52}, "stack": {"principal_strains": [[0.0078, -0.0056], [0.0057, -0.0076]], "spacing_A": 3.639, "rigid_binding_meV_per_A2": 18.03, "rise_of_second_sheet_by_the_dipole_eV": 0.284, "before_relaxing": {"symbols": ["S", "Mo", "Te", "S", "Mo", "Te", "S", "Mo", "Te", "S", "Mo", "Te", "S", "Mo", "Te", "S", "Mo", "Te", "S", "Mo", "Te", "S", "Mo", "Te", "S", "Mo", "Te", "S", "Mo", "Te", "S", "Mo", "Te", "S", "Mo", "Te", "S", "Mo", "Te", "S", "Mo", "Te", "S", "Mo", "Te", "Hf", "Hf", "S", "S", "S", "S", "S", "S", "Hf", "Hf", "S", "S", "S", "S", "S", "S", "Hf", "Hf", "S", "S", "S", "S", "S", "S", "Hf", "Hf", "S", "S", "S", "S", "S", "S", "Hf", "Hf", "S", "S", "S", "S", "S", "S", "Hf", "Hf", "S", "S", "S", "S", "S", "S", "Hf", "Hf", "S", "S", "S", "S", "S", "S", "Hf", "Hf", "S", "S", "S", "S", "S", "S"], "cell": [[10.13926, 0.0, 0.0], [-5.06963, 14.440164, 0.0], [0.0, 0.0, 26.722029]], "positions": [[3.379753, 9.626777, 7.0], [3.379753, 11.552131, 8.468787], [3.379753, 9.626777, 10.358721], [5.06963, 6.738744, 7.0], [5.06963, 8.664099, 8.468787], [5.06963, 6.738744, 10.358721], [6.759507, 3.850711, 7.0], [6.759507, 5.776066, 8.468787], [6.759507, 3.850711, 10.358721], [8.449384, 0.962678, 7.0], [8.449384, 2.888033, 8.468787], [8.449384, 0.962678, 10.358721], [0.0, 9.626777, 7.0], [0.0, 11.552131, 8.468787], [0.0, 9.626777, 10.358721], [1.689877, 6.738744, 7.0], [1.689877, 8.664099, 8.468787], [1.689877, 6.738744, 10.358721], [3.379753, 3.850711, 7.0], [3.379753, 5.776066, 8.468787], [3.379753, 3.850711, 10.358721], [5.06963, 0.962678, 7.0], [5.06963, 2.888033, 8.468787], [5.06963, 0.962678, 10.358721], [1.689877, 12.514809, 7.0], [6.759507, 0.0, 8.468787], [1.689877, 12.514809, 10.358721], [-3.379753, 9.626777, 7.0], [-3.379753, 11.552131, 8.468787], [-3.379753, 9.626777, 10.358721], [-1.689877, 6.738744, 7.0], [-1.689877, 8.664099, 8.468787], [-1.689877, 6.738744, 10.358721], [-0.0, 3.850711, 7.0], [0.0, 5.776066, 8.468787], [-0.0, 3.850711, 10.358721], [1.689877, 0.962678, 7.0], [1.689877, 2.888033, 8.468787], [1.689877, 0.962678, 10.358721], [-1.689877, 12.514809, 7.0], [3.379753, 0.0, 8.468787], [-1.689877, 12.514809, 10.358721], [5.06963, 12.514809, 7.0], [0.0, 0.0, 8.468787], [5.06963, 12.514809, 10.358721], [0.997814, 8.292592, 15.409776], [3.532862, 10.097613, 18.162975], [5.034828, 10.097613, 13.859544], [0.998384, 10.097613, 17.262093], [3.532292, 8.292592, 16.310657], [2.02197, 10.097613, 13.850721], [2.508706, 8.292592, 19.722029], [4.565479, 8.292592, 19.713207], [6.067444, 8.292592, 15.409776], [-1.536769, 10.097613, 18.162975], [-0.034803, 10.097613, 13.859544], [6.068015, 10.097613, 17.262093], [-1.537338, 8.292592, 16.310657], [-3.04766, 10.097613, 13.850721], [7.578337, 8.292592, 19.722029], [-0.504151, 8.292592, 19.713207], [0.997814, 4.682551, 15.409776], [3.532862, 6.487572, 18.162975], [5.034828, 6.487572, 13.859544], [0.998384, 6.487572, 17.262093], [3.532292, 4.682551, 16.310657], [2.02197, 6.487572, 13.850721], [2.508706, 4.682551, 19.722029], [4.565479, 4.682551, 19.713207], [6.067444, 4.682551, 15.409776], [-1.536769, 6.487572, 18.162975], [-0.034803, 6.487572, 13.859544], [6.068015, 6.487572, 17.262093], [8.601922, 4.682551, 16.310657], [7.0916, 6.487572, 13.850721], [7.578337, 4.682551, 19.722029], [-0.504151, 4.682551, 19.713207], [0.997814, 1.07251, 15.409776], [3.532862, 2.877531, 18.162975], [5.034828, 2.877531, 13.859544], [0.998384, 2.877531, 17.262093], [3.532292, 1.07251, 16.310657], [2.02197, 2.877531, 13.850721], [2.508706, 1.07251, 19.722029], [4.565479, 1.07251, 19.713207], [6.067444, 1.07251, 15.409776], [8.602492, 2.877531, 18.162975], [-0.034803, 2.877531, 13.859544], [6.068015, 2.877531, 17.262093], [8.601922, 1.07251, 16.310657], [7.0916, 2.877531, 13.850721], [7.578337, 1.07251, 19.722029], [9.635109, 1.07251, 19.713207], [6.067444, 11.902633, 15.409776], [-1.536769, 13.707654, 18.162975], [-0.034803, 13.707654, 13.859544], [-4.071246, 13.707654, 17.262093], [-1.537338, 11.902633, 16.310657], [-3.04766, 13.707654, 13.850721], [-2.560924, 11.902633, 19.722029], [-0.504151, 11.902633, 19.713207], [0.997814, 11.902633, 15.409776], [3.532862, 13.707654, 18.162975], [5.034828, 13.707654, 13.859544], [0.998384, 13.707654, 17.262093], [3.532292, 11.902633, 16.310657], [2.02197, 13.707654, 13.850721], [2.508706, 11.902633, 19.722029], [4.565479, 11.902633, 19.713207]]}, "relaxed": {"symbols": ["S", "Mo", "Te", "S", "Mo", "Te", "S", "Mo", "Te", "S", "Mo", "Te", "S", "Mo", "Te", "S", "Mo", "Te", "S", "Mo", "Te", "S", "Mo", "Te", "S", "Mo", "Te", "S", "Mo", "Te", "S", "Mo", "Te", "S", "Mo", "Te", "S", "Mo", "Te", "S", "Mo", "Te", "S", "Mo", "Te", "Hf", "Hf", "S", "S", "S", "S", "S", "S", "Hf", "Hf", "S", "S", "S", "S", "S", "S", "Hf", "Hf", "S", "S", "S", "S", "S", "S", "Hf", "Hf", "S", "S", "S", "S", "S", "S", "Hf", "Hf", "S", "S", "S", "S", "S", "S", "Hf", "Hf", "S", "S", "S", "S", "S", "S", "Hf", "Hf", "S", "S", "S", "S", "S", "S", "Hf", "Hf", "S", "S", "S", "S", "S", "S"], "cell": [[10.13926, 0.0, 0.0], [-5.06963, 14.440164, 0.0], [0.0, 0.0, 26.864105]], "positions": [[3.379814, 9.627269, 7.0], [3.379431, 11.553939, 8.472771], [3.381013, 9.619485, 10.35724], [5.072996, 6.736793, 7.001905], [5.068488, 8.668217, 8.463367], [5.071744, 6.740146, 10.351279], [6.760191, 3.845457, 7.00697], [6.762801, 5.780298, 8.466543], [6.757188, 3.856256, 10.362427], [8.447591, 0.959924, 7.009394], [8.449282, 2.890195, 8.477201], [8.449604, 0.961288, 10.37243], [-7.5e-05, 9.625941, 7.001489], [-0.001534, 11.555552, 8.470249], [0.00142, 9.620605, 10.352655], [1.694107, 6.737382, 7.001833], [1.692099, 8.668448, 8.464214], [1.687726, 6.739732, 10.351219], [3.379888, 3.84615, 7.005824], [3.381157, 5.777897, 8.468642], [3.380861, 3.853525, 10.366245], [5.067718, 0.959166, 7.010175], [5.068297, 2.891695, 8.474712], [5.070723, 0.963388, 10.370072], [1.689587, 12.514234, 7.007245], [6.759763, 0.003273, 8.47785], [1.687464, 12.507096, 10.36419], [-3.378841, 9.62615, 7.001436], [-3.378679, 11.555633, 8.47067], [-3.382266, 9.620087, 10.352386], [-1.686169, 6.738321, 7.00071], [-1.689412, 8.66599, 8.466378], [-1.688021, 6.737696, 10.356581], [0.000135, 3.845077, 7.00687], [-8e-06, 5.780176, 8.46563], [0.00174, 3.856815, 10.362388], [1.688386, 0.959344, 7.010286], [1.691234, 2.891665, 8.475403], [1.687596, 0.962796, 10.370199], [-1.690272, 12.515557, 7.006151], [3.378904, 0.00217, 8.479627], [-1.689451, 12.506788, 10.367126], [5.068747, 12.513984, 7.00719], [-0.001884, 0.003208, 8.477456], [5.070749, 12.507671, 10.364276], [0.996635, 8.293444, 15.553156], [3.53264, 10.09817, 18.313828], [5.033317, 10.096243, 13.990694], [0.998254, 10.097636, 17.397898], [3.530846, 8.293401, 16.461528], [2.024765, 10.098264, 13.988016], [2.502824, 8.293506, 19.8634], [4.572936, 8.293509, 19.856152], [6.067125, 8.293301, 15.553227], [-1.537011, 10.098137, 18.313106], [-0.046223, 10.103393, 14.020437], [6.065512, 10.098267, 17.397499], [-1.538765, 8.291405, 16.461312], [-3.035513, 10.102582, 14.010058], [-2.566859, 8.294171, 19.863545], [-0.496788, 8.293835, 19.856207], [0.996686, 4.680949, 15.551403], [3.533426, 6.48752, 18.313616], [5.02395, 6.486855, 14.023982], [0.99698, 6.487802, 17.397153], [3.534248, 4.680728, 16.461814], [2.037033, 6.487468, 14.015102], [2.501706, 4.681825, 19.862933], [4.571753, 4.682186, 19.857397], [6.068358, 4.680953, 15.551872], [-1.53622, 6.487489, 18.314547], [-0.033353, 6.4888, 13.98857], [6.069376, 6.487938, 17.397565], [-1.535259, 4.682276, 16.460565], [7.094105, 6.487682, 13.986885], [7.571294, 4.681498, 19.862918], [-0.49789, 4.681858, 19.857451], [0.999105, 1.072167, 15.552426], [3.534034, 2.876869, 18.31437], [5.029418, 2.879839, 13.99113], [1.001148, 2.878779, 17.398001], [3.533774, 1.073118, 16.459759], [2.022856, 2.878559, 13.9872], [2.50166, 1.07173, 19.864105], [4.571905, 1.070595, 19.856875], [6.065287, 1.072135, 15.550581], [8.603658, 2.876954, 18.313631], [-0.047397, 2.869336, 14.012506], [6.069007, 2.878151, 17.397528], [8.60302, 1.072652, 16.461699], [7.099916, 2.871792, 14.001037], [7.571343, 1.071869, 19.864026], [9.641433, 1.070825, 19.856621], [-4.074847, 11.904537, 15.550895], [-1.536272, 13.707715, 18.313578], [-0.042783, 13.704266, 13.997607], [-4.070761, 13.706666, 17.399231], [-1.539058, 11.904276, 16.461189], [-3.043966, 13.705768, 13.990917], [-2.568624, 11.903732, 19.863389], [-0.498535, 11.901993, 19.856632], [0.99803, 11.904622, 15.552227], [3.533384, 13.707575, 18.313525], [5.024751, 13.716592, 14.00345], [0.99862, 13.707257, 17.39914], [3.531124, 11.90313, 16.459543], [2.027758, 13.71345, 13.994599], [2.500956, 11.903884, 19.863457], [4.5711, 11.902149, 19.85683]]}}, "notes_on_the_results": {"warnings": ["Whatever its alignment is said to be, the junction has next to no gap, by HSE06's or r²SCAN's edges or at the k-points of the strained stack. Electrons can then cross between the sheets, which the stack's coarse k-mesh counts badly, so the dipole, the barriers and the type of alignment are unreliable."]}, "run_times": ["r²SCAN+rVV10 relaxation of a free sheet in VASP, on 10×10 k-points (3 atoms): 472 s on 16 vCPUs (Intel Xeon).", "r²SCAN and HSE06 bands of a free sheet in VASP, on 18×18 k-points (3 atoms): 262 s on 16 vCPUs (Intel Xeon).", "r²SCAN bands of a free sheet with spin–orbit coupling in VASP, on 36×36 k-points (3 atoms): 470 s on 16 vCPUs (Intel Xeon).", "r²SCAN+rVV10 relaxation of a free sheet in VASP, on 9×6 k-points (8 atoms): 1,474 s on 16 vCPUs (AMD EPYC).", "r²SCAN and HSE06 bands of a free sheet in VASP, on 14×10 k-points (8 atoms): 429 s on 60 vCPUs (Intel Xeon).", "r²SCAN bands of a free sheet with spin–orbit coupling in VASP, on 14×10 k-points (8 atoms): 334 s on 60 vCPUs (AMD EPYC).", "r²SCAN+rVV10 search for the stack's spacing in VASP, on 2×2 k-points (109 atoms): 7,271 s on 60 vCPUs (Intel Xeon).", "r²SCAN+rVV10 relaxation of the stack in VASP, on 2×2 k-points (109 atoms): 6,470 s on 60 vCPUs (Intel Xeon).", "r²SCAN+rVV10 energy and dipole of the stack in VASP, on 2×2 k-points (109 atoms): 1,622 s on 60 vCPUs (AMD EPYC).", "r²SCAN+rVV10 energy and dipole of the stack's lower sheet in VASP, on 2×2 k-points (45 atoms): 444 s on 60 vCPUs (Intel Xeon).", "r²SCAN+rVV10 energy and dipole of the stack's upper sheet in VASP, on 2×2 k-points (64 atoms): 1,981 s on 60 vCPUs (Intel Xeon)."]}